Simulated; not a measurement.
{"formula": "CdGeAs2", "space_group": "I-42d", "property": "a calculation that gave no result", "of": "the gap in a hybrid whose share of exact exchange follows the crystal's screening", "method": {"name": "a dielectric-dependent hybrid, starting from the crystal as relaxed in r²SCAN+rVV10", "program": "dft", "in_general": "DD-r²SCANH is r²SCAN with a share 1/ε∞ of exact exchange at every range. Elements beyond Ni bring spin–orbit coupling, except beside some lanthanides. Zero-point motion, narrowing wide gaps by up to 1 eV, is omitted. Allowing for both, over 39 solids (Riemelmoser et al., 2026, Nat. Commun. 17, 8323) its mean error was 0.1 eV for gaps under 4.5 eV and 0.4 above. HSE06 rivals it only below 2 eV. The DFT code gives the permittivity and the levels, and our own scripts find the band edges among them."}, "notes": ["Its times may leave out other runs that it had begun."], "structure": {"cell": {"a": 5.956, "c": 11.243}, "sites": [["Cd", "4a", 0, 0, 0], ["Ge", "4b", 0, 0, 0.5], ["As", "8d", 0.2784, 0.25, 0.125]], "relaxed_in": "r²SCAN+rVV10", "starting_structure": "a calculated one from the Materials Project"}, "notes_on_the_results": {"notes": ["The permittivity in r²SCAN didn't converge, so there is no share of exact exchange to take from it. Its last run gave 14.6 on average, which can't be trusted."]}, "run_times": {"this_calculation": ["r²SCAN DFPT permittivity and Born charges with their ground state (8 atoms, 200 k-points, 800-point k-mesh for the field's response in a reduced basis): 3.2 min on 16 vCPUs (AMD EPYC).", "r²SCAN DFPT permittivity and Born charges with their ground state (8 atoms, 800 k-points, 1,920-point k-mesh for the field's response in a reduced basis): 15 min on 32 vCPUs (Intel Xeon).", "Together these used 8.6 vCPU-hours."]}}